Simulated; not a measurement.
{"formula": "Pb2ZnF6", "space_group": "P4_2/ncm", "property": "phonon spectrum", "method": {"name": "harmonic phonons by finite displacements in r²SCAN", "program": "Our DFT code for the forces and phonopy 4.13 for the interpolation, with our own scripts for the force constants and sums", "known_error": "In our tests of r²SCAN, 11 of 136 crystals with a measured structure had an imaginary mode, and in 7 crystals whose lowest mode was at 20i to 73i cm⁻¹, VASP's lay within 9 cm⁻¹ of it."}, "notes": ["The force constants are from frozen waves at 6 distinct wavevectors, on a superlattice that is at least 11 Å across.", "The LO–TO splitting is from Born charges and ε∞ found by perturbation theory in our DFT code with r²SCAN.", "The zone's boundary is listed only where a wave doubles the cell.", "The dispersion's lines are in the reciprocal axes of the conventional cell, and run from Γ up to the wave that doubles the primitive cell. A point with * is interpolated, which is least sure for the lowest branches, and can make a real mode imaginary. At ζ = 0 the longitudinal modes have their shift for that direction. Only the lowest and the highest modes are listed, and … stands for the rest.", "A negative frequency is an imaginary one.", "The vibrations are calculated without spin–orbit coupling, which can shift them with such heavy atoms.", "The remaining notes are on the crystal's structure and ground state.", "Without spin–orbit coupling, the gap in r²SCAN of a halide of Tl or Pb is typically about 10% too narrow.", "With spin–orbit coupling a gap in r²SCAN is usually too narrow, so it needn't be nearer the real one than the gap without."], "caution": "Some of these results are doubtful; see the notes after them.", "values": {"has_imaginary_modes": true, "most_imaginary_frequency_cm-1": -62, "most_imaginary_at": "Z", "highest_frequency_cm-1": 510, "optical_frequencies_at_gamma_cm-1": [-62, -62, 17, 30, 30, 39, 40, 41, 41, 46, 46, 53, 53, 54, 55, 55, 57, 57, 60, 60, 67, 69, 72, 76, 79, 109, 110, 110, 113, 117, 119, 119, 127, 127, 130, 130, 134, 134, 135, 135, 136, 147, 147, 155, 155, 158, 158, 170, 170, 171, 171, 179, 180, 181, 187, 190, 190, 192, 194, 202, 210, 210, 211, 211, 211, 212, 213, 213, 214, 217, 219, 223, 226, 231, 250, 255, 258, 258, 264, 264, 266, 266, 277, 277, 279, 299, 299, 306, 306, 313, 342, 342, 369, 372, 372, 385, 389, 401, 401, 424, 441, 466, 466, 510, 510], "frequencies_at_zone_boundary_cm-1": {"Z": [-62, -62, 20, 20, 21, 21, 30, 30, 31, 31, 42, 42, 45, 45, 53, 53, 54, 54, 57, 57, 60, 60, 71, 71, 73, 73, 96, 96, 110, 110, 112, 112, 119, 119, 127, 127, 130, 130, 133, 133, 134, 134, 135, 135, 147, 147, 155, 155, 159, 159, 161, 161, 180, 180, 180, 180, 187, 187, 189, 189, 189, 189, 210, 210, 212, 212, 212, 212, 214, 214, 216, 216, 217, 217, 228, 228, 251, 251, 258, 258, 264, 264, 267, 267, 271, 271, 279, 279, 297, 297, 314, 314, 339, 339, 370, 370, 372, 372, 387, 387, 401, 401, 442, 442, 466, 466, 510, 510], "M": [-47, -47, 28, 28, 28, 28, 36, 36, 38, 38, 49, 49, 50, 50, 52, 52, 55, 55, 69, 69, 87, 87, 91, 91, 91, 91, 97, 97, 103, 103, 104, 104, 105, 105, 124, 124, 130, 130, 132, 132, 138, 138, 140, 140, 154, 154, 154, 154, 173, 173, 176, 176, 177, 177, 180, 180, 183, 183, 194, 194, 203, 203, 214, 214, 223, 223, 225, 225, 228, 228, 231, 231, 232, 232, 240, 240, 243, 243, 244, 244, 244, 244, 251, 251, 291, 291, 295, 295, 316, 316, 326, 326, 345, 345, 347, 347, 367, 367, 401, 401, 410, 410, 439, 439, 464, 464, 493, 493], "A": [-46, -46, 27, 27, 30, 30, 36, 36, 38, 38, 41, 41, 46, 46, 59, 59, 64, 64, 65, 65, 89, 89, 91, 91, 91, 91, 97, 97, 100, 100, 102, 102, 105, 105, 127, 127, 130, 130, 132, 132, 132, 132, 148, 148, 153, 153, 160, 160, 169, 169, 173, 173, 180, 180, 180, 180, 183, 183, 196, 196, 202, 202, 212, 212, 226, 226, 226, 226, 229, 229, 229, 229, 231, 231, 236, 236, 243, 243, 244, 244, 246, 246, 254, 254, 291, 291, 293, 293, 316, 316, 332, 332, 342, 342, 345, 345, 367, 367, 401, 401, 410, 410, 439, 439, 464, 464, 493, 493], "X": [-6, -6, 15, 15, 39, 39, 42, 42, 47, 47, 49, 49, 51, 51, 52, 52, 62, 62, 66, 66, 72, 72, 76, 76, 86, 86, 86, 86, 97, 97, 100, 100, 117, 117, 119, 119, 134, 134, 141, 141, 147, 147, 152, 152, 155, 155, 161, 161, 164, 164, 165, 165, 183, 183, 184, 184, 186, 186, 192, 192, 200, 200, 201, 201, 207, 207, 215, 215, 219, 219, 221, 221, 229, 229, 232, 232, 236, 236, 238, 238, 249, 249, 249, 249, 295, 295, 300, 300, 325, 325, 329, 329, 337, 337, 347, 347, 366, 366, 369, 369, 403, 403, 412, 412, 501, 501, 502, 502], "R": [12, 12, 12, 12, 38, 38, 38, 38, 48, 48, 48, 48, 53, 53, 53, 53, 64, 64, 64, 64, 75, 75, 75, 75, 86, 86, 86, 86, 98, 98, 98, 98, 118, 118, 118, 118, 137, 137, 137, 137, 149, 149, 149, 149, 158, 158, 158, 158, 165, 165, 165, 165, 184, 184, 184, 184, 189, 189, 189, 189, 200, 200, 200, 200, 212, 212, 212, 212, 220, 220, 220, 220, 230, 230, 230, 230, 237, 237, 237, 237, 249, 249, 249, 249, 297, 297, 297, 297, 331, 331, 331, 331, 339, 339, 339, 339, 367, 367, 367, 367, 408, 408, 408, 408, 502, 502, 502, 502]}, "dispersion_cm-1": {"(ζ, 0, 0)": {"ζ = 0": [-62, -62, 0, 0, 0, 17, 30, 30, 39, 40, 41, 44, 46, 46, 53, 53, 54, 55, 55, 57, 59, "…", 424, 441, 466, 482, 510, 510], "ζ = 1/4*": [-30, -28, -16, 20, 21, 31, 33, 35, 42, 43, 44, 47, 49, 53, 54, "…", 428, 483, 489, 509, 509], "ζ = 1/2": [-6, -6, 15, 15, 39, 39, 41, 41, 47, 47, 49, 49, 51, 51, 52, 52, 62, 62, 66, 66, 73, 73, 76, 76, 86, 86, 86, 86, 97, 97, "…", 369, 369, 403, 403, 412, 412, 501, 501, 502, 502]}, "(ζ, ζ, 0)": {"ζ = 0": [-62, -62, 0, 0, 0, 17, 30, 30, 39, 40, 41, 44, 46, 46, 53, 53, 54, 55, 55, 57, 59, "…", 424, 441, 466, 482, 510, 510], "ζ = 1/4*": [-40, -6, 27, 29, 29, 33, 36, 38, 39, 43, 46, 47, 50, 53, 55, "…", 431, 465, 496, 503, 505], "ζ = 1/2": [-47, -47, 28, 28, 28, 28, 36, 36, 38, 38, 49, 49, 50, 50, 52, 52, 55, 55, 69, 69, 87, 87, 91, 91, 91, 91, 97, 97, 103, 103, "…", 401, 401, 410, 410, 439, 439, 464, 464, 493, 493]}, "(0, 0, ζ)": {"ζ = 0": [-62, -62, 0, 0, 0, 17, 30, 30, 40, 41, 41, 46, 46, 53, 53, 54, 55, 55, 57, 57, 60, 60, 67, 69, 72, "…", 401, 401, 441, 442, 466, 466, 510, 510], "ζ = 1/4*": [-62, -62, 11, 11, 16, 21, 28, 28, 37, 42, 42, 45, 46, 46, 53, 53, 55, 55, 57, 57, 60, 60, 69, 70, "…", 401, 401, 442, 442, 466, 466, 510, 510], "ζ = 1/3*": [-62, -62, 14, 14, 21, 24, 26, 26, 35, 41, 42, 42, 45, 45, 53, 53, 55, 55, 57, 57, 60, 60, 70, 71, "…", 401, 401, 442, 442, 466, 466, 510, 510], "ζ = 1/2": [-62, -62, 20, 20, 21, 21, 30, 30, 31, 31, 42, 42, 45, 45, 53, 53, 54, 54, 57, 57, 60, 60, 71, 71, 73, 73, 96, 96, 110, 110, "…", 387, 387, 401, 401, 442, 442, 466, 466, 510, 510]}}, "density_of_states": {"bin_width_cm-1": 40, "percent_of_modes": [6, 14, 10, 11, 14, 14, 7, 5, 6, 2, 4, 1, 3], "percent_imaginary": 1.9}, "mean_frequency_cm-1": null, "zero_point_energy_meV_per_atom": null, "vibrational_entropy_J_per_K_mol_atoms": null, "isochoric_heat_capacity_J_per_K_mol_atoms": null}, "structure": {"origin_choice": 2, "cell": {"a": 5.645, "c": 15.942}, "sites": [["Pb", "8i", 0.0101, 0.0101, 0.1556], ["Zn", "4c", 0, 0, 0.5], ["F", "4a", 0.75, 0.25, 0], ["F", "4b", 0.75, 0.25, 0.75], ["F", "4e", 0.25, 0.25, 0.2579], ["F", "4e", 0.25, 0.25, 0.4662], ["F", "8i", 0.0542, 0.0542, 0.6219]], "relaxed_in": "r²SCAN", "starting_structure": "a calculated one from the Materials Project"}, "ground_state": {"method": "r²SCAN", "program": "our DFT code", "energy_above_hull_meV_per_atom": 0, "magnetic_order": "none"}, "notes_on_the_results": {"notes": ["There are imaginary modes at 5 of the 6 wavevectors that were calculated. The lowest calculated mode is 62i cm⁻¹ at Z. It has 97% of its kinetic energy on F, and moves the atoms mostly perpendicular to c. F moves furthest. So the crystal would distort at 0 K, unless zero-point motion prevents it. Heat can make such a structure stable, which harmonic phonons can't show.", "The optical frequencies at Γ are without the shift of the longitudinal modes, which takes none above the highest.", "The sums over the modes don't count as values, since they need every mode to be real. With every imaginary mode, which is 1.9% of all, taken as a real one of the same size, the sums over the zone give a mean frequency of 192 cm⁻¹, a zero-point energy of 35.6 meV per atom, and at 298 K an entropy of 34.3 and a heat capacity of 22.8 J/(K·mol of atoms). The lowest gap in the spectrum runs from 442 to 464 cm⁻¹.", "The remaining notes are on the crystal's structure and ground state.", "The ground state's band edges weren't searched for again with spin–orbit coupling, so its gap with that may be too wide."]}, "run_times": {"this_property": ["Our DFT code, r²SCAN single point (36 atoms, 32 k-points): 30 s on 4 vCPUs (AMD EPYC).", "Our DFT code, r²SCAN single point, 75 runs: from 12 s (36 atoms, 32 k-points) to 53 s (72 atoms, 16 k-points) on 16 vCPUs, summing to 38 min.", "Our DFT code, r²SCAN DFPT permittivity and Born charges with their ground state (36 atoms, 16 k-points, further k-points of its own for the field's response): 27 s on 16 vCPUs (AMD EPYC).", "phonopy, phonon spectrum and thermal properties from given force constants (36 atoms): 10 s on 4 vCPUs (Intel Xeon).", "phonopy, phonon density of states from given force constants (36 atoms): 2 s on 4 vCPUs (Intel Xeon).", "phonopy, phonon dispersion from given force constants (36 atoms): 2 s on 4 vCPUs (Intel Xeon).", "Together these used 10 vCPU-hours."]}}